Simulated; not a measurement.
{"formula": "WFe5Al4", "space_group": "P4/mmm", "property": "magnetic moments under pressure", "method": {"name": "r²SCAN, from cells of slightly less and more volume with the shape and atoms relaxed, at 0 K", "program": "dft", "known_error": "In our tests of r²SCAN on three strongly magnetic metals, the net moment's fall with pressure was within 12% of the measured one in two of them, but three times too small in YFe₂, and in 29 crystals whose d ln m/d ln V was 1 or more, another meta-GGA found no magnetic order in half, and typically differed by a factor of two in the rest."}, "notes": ["The values leave out spin–orbit coupling.", "The remaining notes are on the crystal's structure and ground state.", "r²SCAN puts the magnetic metals Cr, Fe and Co too low in energy beside many of their compounds, so one that has been made can seem unstable, most of all where that element is among its competing phases.", "r²SCAN can give a metal moments that are too large, or that the real one lacks, and can choose the wrong order."], "structure": {"cell": {"a": 2.976, "c": 14.315}, "sites": [["W", "1a", 0, 0, 0], ["Fe", "1d", 0.5, 0.5, 0.5], ["Fe", "2h", 0.5, 0.5, 0.1062], ["Fe", "2h", 0.5, 0.5, 0.3063], ["Al", "2g", 0, 0, 0.2058], ["Al", "2g", 0, 0, 0.4022]], "relaxed_in": "r²SCAN", "starting_structure": "a calculated one from the Alexandria database"}, "values": {"log_moment_slope_with_log_volume": 1.65, "hydrostatic_bulk_modulus_GPa": 136}, "ground_state": {"method": "r²SCAN", "program": "dft", "energy_above_hull_meV_per_atom": 83, "magnetic_order": "antiferromagnetic"}, "notes_on_the_results": {"notes": ["With 2% less and more volume (steps of 0.02 in ln V), and the shape and atoms relaxed, in the same magnetic order, the pressure changes by +2.83 and −2.63 GPa, which is a bulk modulus of 136 GPa. Each 1% of volume changes a by 0.38% and c by 0.24%.", "The integral of the spin density's size, which is 1.21 μB per atom, changes by −3.42% when squeezed and by +3.16% when stretched, so d ln m/d ln V is 1.65."]}, "run_times": {"this_property": ["r²SCAN relaxation in a fixed cell, 7 runs (20 atoms, 400 k-points, spin-polarised): from 26 s (1 step) to 2.4 min (4 steps) on 16 vCPUs, summing to 7.2 min."]}}